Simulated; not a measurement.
{"formula": "BaGe2", "space_group": "P-3m1", "property": "plasma frequency and Fermi velocity", "method": {"name": "r²SCAN", "program": "The DFT code and BoltzTraP2 26.3.1", "known_error": "In our tests on 28 metals, its plasma frequencies missed the measured ones by 13% in the median and were mostly too high, most of all in the magnets Fe and FeSn, at 1.7 and 2.6 times the measured."}, "notes": ["BoltzTraP2 interpolated the bands from 5438 irreducible k-points. The sums over the Fermi surface are at 300 K, without spin–orbit coupling. The plasma frequency is Drude's, unscreened. All electrons are taken to have one mean free path λ, which isn't calculated. Correlations that make electrons heavier are left out."], "caution": "The crystal's structure or ground state is in some doubt; see the notes after the results.", "values": {"plasma_frequency_eV": 1.62, "rms_fermi_velocity_1e5_m_per_s": 5.4, "resistivity_times_mean_free_path_1e-16_ohm_m2": 108, "lowest_plasma_frequency_eV": 1.03, "highest_plasma_frequency_eV": 1.84, "resistivity_times_mean_free_path_along_best_axis_1e-16_ohm_m2": 84.9, "resistivity_times_mean_free_path_along_worst_axis_1e-16_ohm_m2": 231}, "structure": {"cell": {"a": 4.245, "c": 5.369}, "sites": [["Ba", "1a", 0, 0, 0], ["Ge", "2d", "1/3", "2/3", 0.4136]], "relaxed_in": "r²SCAN", "starting_structure": "a calculated one from the Alexandria database"}, "ground_state": {"method": "r²SCAN", "program": "dft", "energy_above_hull_meV_per_atom": 26, "magnetic_order": "none"}, "notes_on_the_results": {"notes": ["The plasma frequency is 1.84 eV in the ab plane and 1.03 along c, with a root mean square of 1.62. On their own k-mesh, these sums have 0.096 states per eV and atom at the Fermi level.", "The resistivity times λ is 84.9 × 10⁻¹⁶ Ω m² in the ab plane and 231 along c, with a harmonic mean of 108.", "The remaining notes are on the crystal's structure and ground state.", "The crystal lies 26 meV per atom above another structure of this formula, one from the Materials Project in space group Pnma."]}, "run_times": {"this_property": ["r²SCAN single point with band energies, 7 runs (3 atoms, 486 k-points): from 8 s to 18 s (both of those: bands at 320 k-points) on 4 vCPUs (Intel Xeon), summing to 82 s.", "r²SCAN single point with band energies, 3 runs (3 atoms, 486 k-points): from 8 s (bands at 2,128 k-points) to 13 s (bands at 2,719 k-points) on 16 vCPUs, summing to 30 s.", "BoltzTraP2, band interpolation and Boltzmann transport, 4 runs (3 atoms, 2 bands): from 4 s (101 irreducible k-points) to 27 s (2,128 irreducible k-points) on 4 vCPUs (Intel Xeon), summing to 40 s.", "BoltzTraP2, band interpolation and Boltzmann transport (3 atoms, 2 bands, 5,438 irreducible k-points): 1.9 min on 32 vCPUs (Intel Xeon).", "Together these used 79 vCPU-minutes."]}}